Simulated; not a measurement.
{"material": "amorphous Si₇₅P₁₁Mg₈K₆ oxide", "nominal_atomic_percent": {"K": 2.08, "Mg": 2.77, "O": 65.34, "P": 3.81, "Si": 26.0}, "how_its_cells_were_made": "The learned potential PET-MAD-S 1.6 cooled 6 melts of about 100 atoms (starting temperature 4200 to 4500 K) at 93 to 99 K/ps, with its pressure corrected to DFT's, to 45% of their starting temperature, and then to 300 K in a few ps. VASP, in r²SCAN+rVV10 without spin, then relaxed each glass's atoms and volume at 0 K. Springs kept the hot anions from pairing. So fast a quench leaves more disorder than a real glass has, and the composition may really crystallise or unmix.", "cell": "Number 4 of 6. One cell's values scatter about the glass's.", "atoms_in_the_cell": {"K": 2, "Mg": 3, "O": 66, "P": 4, "Si": 26}, "structure": {"method": "A learned potential's quench, last relaxed in r²SCAN+rVV10 by our DFT code.", "cubic_cell_side_angstrom": 11.489, "positions_angstrom": {"K": [[10.84, 10.57, 6.73], [5.75, 7.12, 4.34]], "Mg": [[9.59, 7.55, 3.06], [5.2, 11.08, 9.44], [5.25, 10.11, 1.42]], "O": [[2.17, 1.7, 4.2], [3.71, 2.83, 7.77], [1.34, 5.92, 1.86], [6.46, 0.5, 2.15], [9.79, 3.03, 11.38], [0.61, 4.0, 3.31], [11.45, 1.09, 4.76], [8.79, 4.52, 9.05], [2.88, 6.13, 8.84], [10.23, 5.25, 5.89], [0.64, 1.45, 2.02], [10.03, 6.65, 8.46], [10.82, 9.11, 3.21], [2.98, 2.47, 1.23], [4.36, 9.54, 8.07], [1.24, 10.72, 3.28], [6.18, 6.37, 1.27], [11.07, 6.36, 3.55], [5.1, 7.38, 9.48], [8.91, 1.69, 9.23], [8.0, 2.15, 6.88], [0.77, 10.33, 0.32], [0.73, 3.42, 6.04], [1.35, 1.27, 11.04], [5.31, 11.25, 4.23], [1.86, 1.23, 6.75], [1.76, 8.3, 3.1], [4.53, 4.48, 2.0], [3.36, 10.14, 1.27], [7.93, 6.1, 6.86], [6.2, 8.77, 2.4], [1.22, 5.91, 6.68], [3.73, 6.93, 2.01], [1.93, 8.04, 0.45], [8.43, 6.71, 4.38], [6.32, 0.96, 8.67], [10.27, 0.45, 11.06], [7.65, 7.17, 9.34], [5.83, 3.56, 6.4], [0.82, 3.62, 0.32], [10.78, 5.31, 10.45], [0.61, 11.09, 9.28], [4.14, 5.61, 11.16], [11.2, 4.45, 8.19], [2.76, 9.82, 10.21], [5.12, 4.8, 8.78], [4.73, 2.17, 3.15], [8.39, 11.18, 7.69], [3.21, 0.4, 8.77], [6.88, 1.86, 4.57], [5.53, 2.44, 0.64], [3.8, 9.75, 5.68], [6.52, 8.56, 11.38], [5.61, 11.34, 11.33], [6.66, 9.55, 8.99], [10.53, 5.0, 1.57], [3.13, 7.68, 6.73], [7.86, 1.32, 0.12], [3.79, 5.18, 6.56], [8.0, 4.16, 5.1], [8.52, 7.66, 1.49], [6.38, 10.11, 6.37], [4.49, 0.65, 6.52], [8.47, 8.62, 7.34], [2.0, 9.78, 7.58], [0.86, 9.18, 5.25]], "P": [[0.15, 5.27, 2.71], [10.1, 5.16, 9.05], [3.34, 9.16, 7.05], [0.7, 9.28, 3.78]], "Si": [[2.25, 9.63, 0.29], [9.2, 1.65, 10.81], [1.16, 1.99, 5.47], [0.07, 4.77, 6.6], [4.42, 2.91, 1.74], [10.82, 4.22, 0.19], [8.69, 5.59, 5.46], [6.98, 7.84, 1.36], [5.88, 1.12, 3.54], [4.66, 5.87, 1.2], [6.37, 1.05, 0.58], [0.31, 0.05, 10.86], [2.14, 10.65, 8.99], [8.5, 7.09, 7.98], [6.48, 8.13, 9.84], [7.8, 1.18, 8.17], [5.06, 10.84, 5.75], [2.69, 6.17, 7.23], [7.19, 2.94, 5.75], [3.33, 1.33, 7.42], [0.98, 0.81, 3.45], [4.69, 4.07, 7.39], [1.45, 2.24, 0.85], [2.15, 7.31, 1.88], [7.46, 9.87, 7.58], [4.33, 5.96, 9.61]]}}, "density": {"method": "The volume that VASP's r²SCAN+rVV10 gave after the learned potential's quench.", "known_error": "It was 4% from the measured density (root mean square) in 45 oxide glasses and dense films.", "g_per_cm3": 2.26}, "thermal_conductivity": {"method": "Calculated by the harmonic theory of Allen and Feldman, in r²SCAN+rVV10 without spin, by our plane-wave PAW DFT code. That relaxed the cell's atoms again at its volume, to 0.003 eV/Å, and found its force constants by perturbation theory, at 500 eV and Γ. They were interpolated to 4×4×4 wavevectors, with the long-ranged forces of the Born charges. A mode's diffusivity sums its couplings to the others by the heat flux, and we gave that sum's delta function a Gaussian's standard deviation of 1.5 meV, which is four spacings of the lower half of the modes. The modes have Bose–Einstein statistics, and the structure is frozen at every temperature. Anharmonicity, the long free paths of sound waves, any electrons' heat and a film's interfaces are left out.", "known_error": "It usually reads low, and it failed its check on films. For about 55 bulk oxide glasses at room temperature, it gave a median 0.8 of the measured value, and 0.65 to 1.1 for eight in ten. About a quarter of those were measured as diffusivities, which we multiplied by our own heat capacities. For 19 oxide and nitride films the median was 0.8 too, but that range was 0.5 to 1.6, and it predicted the changes between one laboratory's films no better than assuming none. In–Zn and In–Ga–Zn oxides read 0.45 to 0.75, and no oxide of Hf or Zr could be checked. Other temperatures are nearly unchecked, and the cold values can be much lower still, as Si₃N₄'s was at 100 K.", "at_300_k_w_per_m_k": 0.834, "along_x_y_and_z_at_300_k_w_per_m_k": [0.774, 0.944, 0.784], "by_temperature_w_per_m_k": {"100 K": 0.433, "150 K": 0.589, "200 K": 0.698, "250 K": 0.776, "300 K": 0.834, "400 K": 0.915, "500 K": 0.965, "600 K": 0.999}}, "dielectric_response": {"method": "Perturbation theory in r²SCAN+rVV10 by our DFT code, on a shifted 2×2×2 mesh, with the ions' part from the harmonic modes at Γ. One soft mode can dominate that part in a cell.", "known_error": "These weren't themselves checked against measurements. In 356 oxide cells both constants were a median 2% above those of a method in VASP, whose static constant erred by about 25% against measured oxides. That one was 1.6 to 1.8 times too high for five of nine films with much La or Zr, and only 0.4 to 0.6 of the four highest measured constants, those of Nb₂O₅, SrTa₂O₆, LaLuO₃ and a bismuth borate.", "electronic_dielectric_constant": 2.17, "static_dielectric_constant": 4.61, "mean_born_charges_e": {"K": 1.2, "Mg": 1.99, "O": -1.58, "P": 3.3, "Si": 3.18}}, "run_times": ["r²SCAN+rVV10 relaxation, perturbation theory with a field and Allen–Feldman sums in our DFT code (101 atoms): 672 s on 16 vCPUs (Intel Xeon)."]}